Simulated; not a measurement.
{"formula": "BP", "space_group": "F-43m", "property": "a dopant's or impurity's charge states, levels and formation energy", "of": {"defect": "Sb on B's site"}, "series": ["Guests on B's site in BP (F-43m)", "Sb on B's site in different crystals"], "results": {"r²SCAN": {"method": {"name": "r²SCAN supercell at one k-point, searched from several starting structures in PBEsol, corrected for its size, and set against HSE06's band edges, with the energies of the states that are stable or nearly so from a larger supercell of 128 atoms at four k-points", "program": "VASP 6.6.1 for the supercells and the alignment of the band edges, and our DFT code for the host's permittivities, gap in HSE06 and competing phases, with our own scripts for the search, the relaxations and the size correction", "known_error": "As it's run here, against 16 measured levels of s and p elements on a site (12 in Si or Ge), this method was 0.09 eV off on average, or 7% of the gap (34% at worst), where guessing mid-gap is 31% off. That passed our mark. It gave no value for 2 more. The tests of the method as it's run here weren't blind: the calculation, and our rules for which values count, were refined after results on those cases had been seen, though nothing was fitted to them. Formation energies were checked only for 8 interstitial 3d metals in Si, and were 0.43 eV (16%) from measured ones on average, and mostly too low.", "formation_energies": "They are VASP's, all lowered by 0.04 eV, which is our DFT code's difference from it on single points at a charge of +2, each with its own elements. That is because VASP's PAW files here are lighter."}, "values": {"host_band_gap_in_HSE06_eV": 1.96, "stable_charges": [2, 1, 0], "further_charges_may_be_stable": true, "transition_levels": [{"charges": "+2/+1", "above_valence_band_eV": 1.09, "below_conduction_band_eV": 0.87}, {"charges": "+1/0", "above_valence_band_eV": 1.54, "below_conduction_band_eV": 0.42}], "formation_energy_with_fermi_level_at_valence_band_top_eV": {"+2": 3.53, "+1": 4.62, "0": 6.16}, "formation_energy_with_fermi_level_in_mid_gap_eV": 5.49, "growth_for_these_energies": {"favours_the_defect": "most", "chemical_potentials_from_elements_at_0_K_eV": {"Sb": 0.0, "B": -0.96}, "in_equilibrium_with": ["elemental P", "elemental Sb"]}, "unpaired_electrons": {"+2": 0, "+1": 1, "0": 0}, "capture_of_a_carrier": {"check_of_the_relaxation_energy": {"method": "r²SCAN in VASP, on its own structures, corrected for each cell's size", "in_the_first_supercell_at_one_k_point_eV": 0.08, "in_128_atoms_with_four_k_points_eV": 0.07}, "charge_before": 1, "captures": "hole", "zero_phonon_line_eV": 1.09, "relaxation_energy_eV": 0.08, "mean_phonon_energy_meV": null, "huang_rhys_factor": null, "classical_barrier_to_nonradiative_capture_eV": null, "emission_peak_if_radiative_eV": 1.01, "emission_width_at_300_K_eV": 0.15}}, "bader_charges": {"method": "Bader's partition of r²SCAN's density in our DFT code, on VASP's structures and spins, in units of e. They are usually much smaller than formal charges.", "by_the_cell's_charge": {"+2": {"guest": 0.89, "atom_that_it_replaces": 0.68, "nearest_neighbours": [{"element": "P", "count": 4, "mean_charge": -0.88, "in_the_perfect_crystal": -0.68}]}, "+1": {"guest": 0.81, "atom_that_it_replaces": 0.68, "nearest_neighbours": [{"element": "P", "count": 4, "mean_charge": -0.92, "in_the_perfect_crystal": -0.68}]}, "0": {"guest": 0.74, "atom_that_it_replaces": 0.68, "nearest_neighbours": [{"element": "P", "count": 4, "mean_charge": -0.91, "in_the_perfect_crystal": -0.68}]}}}, "second_code": {"method": "Our DFT code repeated the stable states in r²SCAN as single points on VASP's structures and spins, with its own PAW files and its own energies of the elements. It then searched each for a lower electronic state, with the spin free and the atoms held. The structures, the band edges, any change in a larger supercell and any hydrogen-like estimate are taken from the first calculation, so those aren't checked.", "levels_above_valence_band": {"(+2/+1)": {"VASP_eV": 1.09, "dft_eV": 1.09, "difference_as_percent_of_the_gap": -0.3}, "(+1/0)": {"VASP_eV": 1.54, "dft_eV": 1.52, "difference_as_percent_of_the_gap": -0.9}}, "formation_energy_from_the_elements_in_mid_gap": {"VASP_eV": 6.49, "dft_eV": 6.45, "difference_as_percent": -0.6}, "search_by_charge": {"+2": "It found no state more than 0.05 eV lower.", "+1": "It found no state more than 0.05 eV lower.", "0": "It found no state more than 0.05 eV lower."}}, "g0w0": {"method": "Our DFT code ran G₀W₀ from r²SCAN, without spin–orbit coupling, on the host's own cell, with a k-mesh of 5×5×5, and on the defect's closed shells, with the supercell's 54 sites and one k-point. A closed shell's quasiparticle gives the level with the atoms held, and our own code corrects that for the cell's size, taking its charge as a point. VASP's energy of the relaxation that follows is added where an electron leaves, and subtracted where one arrives. A level that takes several electrons at once is the mean of its steps. These levels weren't converged in the cell's size or checked against measurements, and a d or f level can depend strongly on the functional from which G₀W₀ starts.", "host's_gap_eV": 2.15, "levels": {"(+2/+1)": {"r²SCAN's_level_as_percent_of_HSE06's_gap": 56, "G₀W₀'s_level_above_its_valence_band_eV": 1.16, "as_percent_of_its_gap": 54, "steps": [{"from_charge": 2, "to_charge": 1, "G₀W₀'s_level_with_the_atoms_held_eV": 1.27, "r²SCAN's_relaxation_energy_eV": 0.07, "change_in_a_larger_supercell_eV": -0.04}]}, "(+1/0)": {"r²SCAN's_level_as_percent_of_HSE06's_gap": 79, "G₀W₀'s_level_above_its_valence_band_eV": 1.7, "as_percent_of_its_gap": 79, "steps": [{"from_charge": 0, "to_charge": 1, "G₀W₀'s_level_with_the_atoms_held_eV": 1.64, "r²SCAN's_relaxation_energy_eV": 0.2, "change_in_a_larger_supercell_eV": -0.14}]}}}}, "HSE06": {"method": {"name": "HSE06 supercell at one k-point, with the atoms relaxed from where r²SCAN left them after a search in PBEsol, and corrected for its size, with r²SCAN's changes of energy in a larger supercell of 128 atoms at four k-points", "program": "Our DFT code, after the semilocal runs in VASP 6.6.1, with our own scripts for the search, the relaxations and the size correction", "known_error": "As it's run here, against 18 measured levels of s and p elements on a site (13 in Si or Ge), this method was 0.08 eV off on average, or 9% of the gap (36% at worst), and mostly too high, where guessing mid-gap is 32% off. That passed our mark. The tests of the method as it's run here weren't blind: the calculation, and our rules for which values count, were refined after results on those cases had been seen, though nothing was fitted to them."}, "values": {"stable_charges": null, "transition_levels": null}}, "DD-RSH-CAM": {"method": {"name": "DD-RSH-CAM supercell at one k-point, with the atoms relaxed from where r²SCAN left them after a search in PBEsol, and corrected for its size, with r²SCAN's changes of energy in a larger supercell of 128 atoms at four k-points", "program": "Our DFT code, after the semilocal runs in VASP 6.6.1, with our own scripts for the search, the relaxations and the size correction", "known_error": "As it's run here, against 16 measured levels of s and p elements on a site (13 in Si or Ge), this method was 0.10 eV off on average, or 10% of the gap (42% at worst), and mostly too high, where guessing mid-gap is 31% off. That passed our mark. It gave no value for 2 more. The tests of the method as it's run here weren't blind: the calculation, and our rules for which values count, were refined after results on those cases had been seen, though nothing was fitted to them."}, "values": {"host_band_gap_eV": 1.95, "stable_charges": [2, 1, 0], "further_charges_may_be_stable": true, "transition_levels": [{"charges": "+2/+1", "above_valence_band_eV": 1.07, "below_conduction_band_eV": 0.89}, {"charges": "+1/0", "above_valence_band_eV": 1.48, "below_conduction_band_eV": 0.47}], "capture_of_a_carrier": {"check_of_the_relaxation_energy": {"method": "r²SCAN in VASP, on its own structures, corrected for each cell's size", "in_the_first_supercell_at_one_k_point_eV": 0.08, "in_128_atoms_with_four_k_points_eV": 0.07}, "charge_before": 1, "captures": "hole", "zero_phonon_line_eV": 1.07, "relaxation_energy_eV": 0.06, "mean_phonon_energy_meV": null, "huang_rhys_factor": null, "classical_barrier_to_nonradiative_capture_eV": null, "emission_peak_if_radiative_eV": 1.01, "emission_width_at_300_K_eV": 0.13}}}}, "formation_energy_from_the_elements_in_mid_gap": {"about": "The guest comes from its element at 0 K, and any atom that it replaces returns to its own, so no compound limits their chemical potentials. The Fermi level is in the middle of HSE06's gap, and each method has its own lowest charge there. The elements have r²SCAN's structures and magnetic orders in each method, but for weak moments and moves worth under 0.05 eV, and any change that r²SCAN found in a larger supercell is added in each. Unless it's noted otherwise, the r²SCAN and rev-vdW-DF2 values are VASP's, shifted by our DFT code's difference from it on single points in r²SCAN. The HSE06 value comes from the same code and supercells as its levels, with no dispersion forces. The rev-vdW-DF2 value comes from single points in VASP on r²SCAN's structures and spins, at each charge within 0.5 eV of the lowest in r²SCAN. HSE06's and rev-vdW-DF2's formation energies haven't been checked against measurements. The charge in mid-gap is +2 in r²SCAN, +1 in rev-vdW-DF2.", "r²SCAN": {"program": "VASP, shifted towards our DFT code", "charge": 2, "energy_eV": 6.45}, "HSE06": {"no_value": "It isn't settled in this method."}, "rev-vdW-DF2": {"program": "VASP, shifted towards our DFT code", "charge": 1, "energy_eV": 6.45}, "agreement": {"on_the_sign": "they agree", "spread_eV": 0.0, "spread_as_percent_of_the_mean_size": 0}}, "explaining_quantities": {"about": "These are for the first supercell, and the charges that came out stable, except those whose energy is only an estimate. Each functional relaxes from the last one's structure, and stops once it's predicted to gain under 8 meV more (16 in r²SCAN, after its first step), so distances may be a few hundredths of an Å off its own minimum, or still the last one's. One k-point can split bonds that should be equal, by as much as 6% for a soft centre in a narrow gap, and so a splitting of that size doesn't show a real distortion. A guest's move off its site may be false too. Orbitals are Kohn–Sham ones at the supercell's one k-point, which misses the band edges, and count from that functional's own valence-band top with no correction for the cell's charge, so they aren't transition levels. The nearest atoms needn't all be bonded.", "host_band_edges_on_r²SCAN's_structure_with_the_mean_potentials_aligned": {"r²SCAN": {"valence_band_top_eV": 0.0, "conduction_band_bottom_eV": 1.44}, "HSE06": {"valence_band_top_eV": -0.38, "conduction_band_bottom_eV": 1.58}}, "host_static_permittivity_in_r²SCAN_principal_values": [8.8, 8.8, 8.8], "r²SCAN": {"moments_and_shares": "within VASP's atomic spheres", "nearest_atoms_of_the_replaced_atom_Å": {"P": [1.96, 1.96, 1.97, 1.97]}, "by_charge": {"+2": {"nearest_atoms_Å": {"P": [2.32, 2.32, 2.32, 2.32]}, "guest_off_its_site_Å": 0.05, "largest_move_of_a_host_atom_Å": 0.38, "the_cell's_moment_μB": 0, "highest_filled_orbital": {"eV": -0.38, "percent_on_the_guest": 2}, "lowest_empty_orbital": {"eV": 1.44, "percent_on_the_guest": 15}}, "+1": {"nearest_atoms_Å": {"P": [2.34, 2.34, 2.35, 2.35]}, "guest_off_its_site_Å": 0.02, "largest_move_of_a_host_atom_Å": 0.4, "the_cell's_moment_μB": 1, "moment_on_the_guest_μB": 0.04, "highest_filled_orbital": {"eV": 1.26, "percent_on_the_guest": 16}, "lowest_empty_orbital": {"eV": 1.54, "percent_on_the_guest": 14}}, "0": {"nearest_atoms_Å": {"P": [2.37, 2.37, 2.4, 2.45]}, "largest_move_of_a_host_atom_Å": 0.75, "the_cell's_moment_μB": 0, "highest_filled_orbital": {"eV": 1.21, "percent_on_the_guest": 14}, "lowest_empty_orbital": {"eV": 1.94, "percent_on_the_guest": 8}}}}, "HSE06": {"moments_and_shares": "Hirshfeld's and Voronoi's, in our DFT code", "nearest_atoms_of_the_replaced_atom_Å": {"P": [1.96, 1.96, 1.97, 1.97]}, "by_charge": {"+2": {"is_settled": false, "no_atom_moved_in_this_functional": true, "nearest_atoms_Å": {"P": [2.32, 2.32, 2.32, 2.32]}, "guest_off_its_site_Å": 0.05, "largest_move_of_a_host_atom_Å": 0.38, "the_cell's_moment_μB": 0, "highest_filled_orbital": {"eV": -0.46, "percent_on_the_guest": 2}, "lowest_empty_orbital": {"eV": 2.0, "percent_on_the_guest": 6}}, "+1": {"is_settled": false, "no_atom_moved_in_this_functional": true, "nearest_atoms_Å": {"P": [2.34, 2.34, 2.35, 2.35]}, "guest_off_its_site_Å": 0.02, "largest_move_of_a_host_atom_Å": 0.4, "the_cell's_moment_μB": 1, "moment_on_the_guest_μB": 0.07, "highest_filled_orbital": {"eV": 1.51, "percent_on_the_guest": 7}, "lowest_empty_orbital": {"eV": 2.07, "percent_on_the_guest": 6}}, "0": {"is_settled": false, "nearest_atoms_Å": {"P": [2.35, 2.36, 2.38, 2.48]}, "largest_move_of_a_host_atom_Å": 0.76, "the_cell's_moment_μB": 0, "highest_filled_orbital": {"eV": 1.41, "percent_on_the_guest": 7}, "lowest_empty_orbital": {"eV": 2.48, "percent_on_the_guest": 4}}}}, "DD-RSH-CAM": {"moments_and_shares": "Hirshfeld's and Voronoi's, in our DFT code", "nearest_atoms_of_the_replaced_atom_Å": {"P": [1.96, 1.96, 1.97, 1.97]}, "by_charge": {"+2": {"no_atom_moved_in_this_functional": true, "nearest_atoms_Å": {"P": [2.32, 2.32, 2.32, 2.32]}, "guest_off_its_site_Å": 0.05, "largest_move_of_a_host_atom_Å": 0.38, "the_cell's_moment_μB": 0, "highest_filled_orbital": {"eV": -0.45, "percent_on_the_guest": 2}, "lowest_empty_orbital": {"eV": 2.01, "percent_on_the_guest": 6}}, "+1": {"no_atom_moved_in_this_functional": true, "nearest_atoms_Å": {"P": [2.34, 2.34, 2.35, 2.35]}, "guest_off_its_site_Å": 0.02, "largest_move_of_a_host_atom_Å": 0.4, "the_cell's_moment_μB": 1, "moment_on_the_guest_μB": 0.06, "highest_filled_orbital": {"eV": 1.39, "percent_on_the_guest": 7}, "lowest_empty_orbital": {"eV": 2.07, "percent_on_the_guest": 6}}, "0": {"nearest_atoms_Å": {"P": [2.36, 2.36, 2.39, 2.47]}, "largest_move_of_a_host_atom_Å": 0.75, "the_cell's_moment_μB": 0, "highest_filled_orbital": {"eV": 1.31, "percent_on_the_guest": 7}, "lowest_empty_orbital": {"eV": 2.48, "percent_on_the_guest": 4}}}}}, "structure": {"host": {"relaxed_in": "r²SCAN", "relaxed_by": "our DFT code", "cell": {"a": 4.536}, "sites": [["B", "4a", 0, 0, 0], ["P", "4c", 0.25, 0.25, 0.25]], "starting_structure": "a measured one from the Crystallography Open Database"}, "defect_in_r²SCAN": {"supercell_vectors_Å": [[-6.804, 0.0, 6.804], [0.0, 6.804, 6.804], [-6.804, 6.804, 0.0]], "the_16_nearest_atoms_from_the_guest_by_charge_Å": {"+2": [["P", 1.31, 1.32, 1.38], ["P", -1.31, -1.32, 1.38], ["P", 1.36, -1.37, -1.3], ["P", -1.36, 1.37, -1.3], ["B", -2.31, 0.0, -2.26], ["B", 2.31, 0.0, -2.26], ["B", 0.01, 2.31, -2.26], ["B", -0.01, -2.31, -2.26], ["B", 2.3, 2.3, 0.05], ["B", -2.3, -2.31, 0.05], ["B", -2.31, 2.31, 0.08], ["B", 2.31, -2.31, 0.08], ["B", -2.3, 0.02, 2.36], ["B", 2.3, -0.02, 2.36], ["B", -0.03, 2.3, 2.36], ["B", 0.03, -2.3, 2.36]], "+1": [["P", 1.34, 1.35, 1.36], ["P", -1.34, -1.35, 1.36], ["P", 1.36, -1.37, -1.34], ["P", -1.36, 1.37, -1.34], ["B", -2.31, -0.01, -2.29], ["B", 2.31, 0.0, -2.29], ["B", -0.01, -2.31, -2.29], ["B", 0.01, 2.31, -2.29], ["B", 2.3, 2.31, 0.02], ["B", -2.3, -2.31, 0.02], ["B", -2.31, 2.31, 0.05], ["B", 2.3, -2.31, 0.05], ["B", -2.3, 0.02, 2.32], ["B", 2.3, -0.02, 2.32], ["B", -0.02, 2.3, 2.32], ["B", 0.02, -2.3, 2.32]], "0": [["P", -1.49, -1.14, 1.45], ["P", 1.15, 1.49, 1.44], ["P", -1.47, 1.48, -1.17], ["P", 1.4, -1.4, -1.44], ["B", 2.15, -2.15, 0.16], ["B", -0.19, -2.17, -2.19], ["B", 2.18, 0.19, -2.19], ["B", -0.15, -2.14, 2.43], ["B", 2.14, 0.16, 2.43], ["B", -2.46, -2.13, 0.14], ["B", 2.14, 2.47, 0.14], ["B", -2.46, 0.17, -2.17], ["B", -0.15, 2.46, -2.17], ["B", -2.44, 0.19, 2.43], ["B", -0.19, 2.45, 2.42], ["B", -2.45, 2.47, 0.15]]}}}, "notes": {"on all the methods": ["Charges from +2 to 0 were calculated, in a supercell of 54 atoms whose images lie 9.6 Å apart. There, at one mean-value k-point, away from Γ, VASP relaxed 31 defect structures with PBEsol, and then, with r²SCAN, the best at each charge that the defect held. A relaxation stops, often at its first step in the second functional, once it is predicted to gain under 4 meV more in the first or 8 meV in the second (16 after its first step), and that gain is counted. One that runs out of steps may have up to 50 meV left. The size correction (after Kumagai and Oba) uses a static permittivity of 8.8. Of the structures in PBEsol, 20 began from random distortions, at charges of +2, +1 and 0. Where PBEsol left other forms near the best there, the lowest few were relaxed in r²SCAN too. That stage found no clearly lower state that is counted.", "Every value leaves out spin–orbit coupling, which in r²SCAN hardly changes the host's gap.", "The host was relaxed with its symmetry kept. On a coarser k-mesh that both codes took, VASP's gap with the supercell's PAW files differs from our DFT code's in HSE06 by −0.009 eV (−0.5%), and in DD-RSH-CAM by +0.012 eV (+0.6%).", "DD-RSH-CAM's share of exact exchange comes from the electronic permittivity in r²SCAN, and wasn't made self-consistent. Fitted to the screening in the random-phase approximation on r²SCAN's bands, its inverse range is 1.42 Å⁻¹.", "The search can still miss a lower structure. In 91 settled defects of a random sample, twelve further random starting structures at each charge that they held lowered the least energy at some Fermi level by over 0.1 eV in 11, in r²SCAN's first supercell. The median of those falls was 0.4 eV (17% of the gap), and the largest 1.9 eV. Counting unstable charges too, 27 of 424 states fell by over 0.1 eV. This record's values include no such further random structures.", "To scale any error here, 0.1 eV is 5.1% of this crystal's gap in HSE06. The tests and other runs of ours that the methods' notes cite mostly used earlier builds of the programs."], "on r²SCAN": ["Aligned by the mean electrostatic potential, HSE06's valence-band top lies 0.38 eV below r²SCAN's, and its conduction-band bottom 0.14 eV above r²SCAN's, whose gap is 1.44 eV with the supercell's settings. Unless it is said below, a deep level stays put while those edges move, so its depth changes by that edge's shift.", "With r²SCAN, VASP also relaxed the states that are stable or nearly so in a larger supercell, of 128 atoms whose images lie 12.8 Å apart, and corrected them likewise. That changed their energies by −0.21 eV at +2, −0.26 eV at +1 and −0.39 eV at 0. In that cell they and the perfect crystal were last relaxed with four k-points in place of one, which by itself changed their energies by up to 0.01 eV. The results include those changes, while the structures and the relaxation that follows a capture are the first cell's. Any other charge takes the change of the nearest one that was repeated. Counting from the valence-band top, the first cell alone gave (+2/+1) at 1.14 eV; (+1/0) at 1.68 eV. A still larger cell might move (+1/0) and the formation energy by up to as much again, either way.", "At a charge of +2, it has 4 P at 2.32 Å, where B had 4 P at 1.96 Å. At a charge of +1, with one unpaired electron and 57% of the atoms' spin on four P and one Sb, it has 4 P at 2.34 Å, where B had 4 P at 1.96 Å. At a charge of 0, it has 4 P at 2.37 to 2.45 Å, where B had 4 P at 1.96 Å, and lies 0.3 Å off the site, and one P atom has moved 0.7 Å away from the defect's site.", "At a charge of +1 the defect can capture a hole from the valence-band top, which frees 1.09 eV. The atoms then move, by 0.5 amu^½ Å in mass-weighted distance, and give 0.08 eV to phonons, so the emission peaks at 1.01 eV. They relax too little within the cell for the phonons' energy to be told from noise, but by a classical estimate the band is 0.15 eV wide at half its height at 300 K. As it came, that energy is 65 meV, for a Huang–Rhys factor of 1.2, which is only for information. The two states' parabolas cross 3.4 eV up, which is the classical barrier to capture without light. Any error in HSE06's gap passes into these energies. With so little relaxation the barrier can't be told from noise either. In our tests of an earlier version of this method in GaN, emission peaks were 0.15 to 0.9 eV too low, or 4 to 26% of its gap.", "No run was made at a negative charge, since the search stops where PBEsol shows no level of the defect's own for more electrons, so such a state isn't ruled out.", "The supercell's shape and volume were held, and the strain around this Sb reaches its images, so the formation energies may be too high or too low.", "The size correction reaches 1.7 eV in the first supercell, so the energy at a charge of +2 is less sure.", "The chemical potentials rest on energies at 0 K in r²SCAN, by our DFT code, of the elements, the host and any competing phases, each relaxed within its symmetry and searched for lower magnetic states in small cells. Those phases were picked from lists of known and predicted crystals by earlier calculations and learned potentials' estimates, so one may have been missed. Unmeasured cells that seem to be only the host with a little of the guest weren't counted.", "Only the nearest neighbours are listed, so longer bonds may be left out."], "on HSE06": ["Our DFT code then relaxed the perfect cell and three of the defect's structures in HSE06, on the same lattice. The perfect cell's atoms hardly moved. The valence-band top is the perfect cell's highest level, moved by HSE06's step from its k-point to the true top, and the gap of 2.0 eV is HSE06's by our DFT code.", "At each structure's end our DFT code searched for a lower electronic state, with the net spin free. The atoms were held in that search, so it can miss a state that is lower only once they have moved. For the states that count it found none more than 0.03 eV lower.", "With r²SCAN, VASP also relaxed the states that are stable or nearly so in a larger supercell, of 128 atoms whose images lie 12.8 Å apart, and corrected them likewise. That changed their energies by −0.21 eV at +2, −0.26 eV at +1 and −0.39 eV at 0. In that cell they and the perfect crystal were last relaxed with four k-points in place of one, which by itself changed their energies by up to 0.01 eV. HSE06 wasn't run in that cell, and its energies at those charges are given the same changes. A still larger cell might move a level by up to as much again, either way. Any other charge takes the change of the nearest one that was repeated.", "Its levels in HSE06 aren't settled, since at a charge of +1 a carrier has a wide orbital, which in so small a cell gains up to 0.2 eV too much by exchange with itself.", "Counting from the valence-band top, the study from r²SCAN's energies, in the same gap, has (+2/+1) at 1.09 eV; (+1/0) at 1.54 eV.", "These further numbers aren't settled. By HSE06's own states, at +2, +1 and 0, (+2/+1) lies 0.84 eV below the conduction-band bottom, and (+1/0) lies 0.43 eV below the conduction-band bottom. The energy of so spread an electron depends on the cell. At its one k-point, the perfect crystal's lowest empty level lies 0.60 eV above the conduction-band bottom, and the electron gains up to 0.21 eV by exchange with itself."], "on DD-RSH-CAM": ["Our DFT code then relaxed the perfect cell and three of the defect's structures in DD-RSH-CAM, on the same lattice. The perfect cell's atoms hardly moved. The valence-band top is the perfect cell's highest level, moved by DD-RSH-CAM's step from its k-point to the true top, and the gap of 2.0 eV is DD-RSH-CAM's by our DFT code. DD-RSH-CAM's share of exact exchange falls from 100% at short range to 11% at long range, which is the inverse of the crystal's electronic permittivity, and is half way between at 0.3 Å.", "At each structure's end our DFT code searched for a lower electronic state, with the net spin free. The atoms were held in that search, so it can miss a state that is lower only once they have moved. For the states that count it found none more than 0.03 eV lower.", "With r²SCAN, VASP also relaxed the states that are stable or nearly so in a larger supercell, of 128 atoms whose images lie 12.8 Å apart, and corrected them likewise. That changed their energies by −0.21 eV at +2, −0.26 eV at +1 and −0.39 eV at 0. In that cell they and the perfect crystal were last relaxed with four k-points in place of one, which by itself changed their energies by up to 0.01 eV. DD-RSH-CAM wasn't run in that cell, and its energies at those charges are given the same changes. A still larger cell might move a level by up to as much again, either way. Any other charge takes the change of the nearest one that was repeated.", "As the Fermi level rises through the gap, the defect's charge goes from +2 to +1, then 0. (+2/+1) lies 1.07 eV above the valence-band top and 0.89 eV below the conduction-band bottom. (+1/0) lies 1.48 eV above the valence-band top and 0.47 eV below the conduction-band bottom. No negative state was found to be stable in the gap.", "Counting from the valence-band top, the study from r²SCAN's energies, in HSE06's gap of 2.0 eV, has (+2/+1) at 1.09 eV; (+1/0) at 1.54 eV. That puts (+2/+1) 0.87 eV and (+1/0) 0.42 eV below HSE06's conduction-band bottom.", "At a charge of +2, it has 4 P at 2.32 Å, where B had 4 P at 1.96 Å. At a charge of +1, with one unpaired electron and 37% of the atoms' spin on five P and one Sb, it has 4 P at 2.34 Å, where B had 4 P at 1.96 Å. At a charge of 0, it has 4 P at 2.36 to 2.47 Å, where B had 4 P at 1.96 Å, and lies 0.3 Å off the site, and one P atom has moved 0.7 Å away from the defect's site.", "The defect's own relaxation in DD-RSH-CAM gained 0.00 eV at +2, 0.00 eV at +1 and 0.00 eV at 0.", "At a charge of +1 the defect can capture a hole from the valence-band top, which frees 1.07 eV. The atoms then move, by 0.5 amu^½ Å in mass-weighted distance, and give 0.06 eV to phonons, so the emission peaks at 1.01 eV. They relax too little within the cell for the phonons' energy to be told from noise, but by a classical estimate the band is 0.13 eV wide at half its height at 300 K. As it came, that energy is 65 meV, for a Huang–Rhys factor of 0.9, which is only for information. The two states' parabolas cross 4.2 eV up, which is the classical barrier to capture without light. Any error in DD-RSH-CAM's gap passes into these energies. With so little relaxation the barrier can't be told from noise either. This hybrid's light, as it's calculated here, wasn't checked against measurement.", "No run was made at a negative charge, since the search stops where PBEsol shows no level of the defect's own for more electrons, so such a state isn't ruled out.", "Only the nearest neighbours are listed, so longer bonds may be left out."]}, "run_times": ["HSE06 single point, with a search for lower states, in our DFT code (54 atoms): 39 s on 8 vCPUs (AMD EPYC).", "HSE06 relaxation, with a search for lower states, in our DFT code, 4 runs (54 atoms): 28 to 172 s each on 8 vCPUs (AMD EPYC, Intel Xeon).", "HSE06 band edges of the host in our DFT code (2 atoms): 4 s on 16 vCPUs (AMD EPYC).", "DD-RSH-CAM single point, with a search for lower states, in our DFT code, 2 runs (54 atoms): 29 to 41 s each on 8 vCPUs (AMD EPYC, Intel Xeon).", "DD-RSH-CAM relaxation, with a search for lower states, in our DFT code, 4 runs (54 atoms): 19 to 205 s each on 8 vCPUs (AMD EPYC, Intel Xeon).", "DD-RSH-CAM band edges of the host in our DFT code (2 atoms): 5 s on 16 vCPUs (AMD EPYC).", "r²SCAN single point, with a search for lower states, in our DFT code, 4 runs (54 atoms): 16 to 30 s each on 8 vCPUs (AMD EPYC, Intel Xeon).", "r²SCAN single point of a reference in our DFT code, 2 runs (2 to 12 atoms): 3 to 11 s each on 8 vCPUs (AMD EPYC, Intel Xeon).", "G₀W₀ of the host in our DFT code (2 atoms): 12 s on 16 vCPUs (Intel Xeon).", "G₀W₀ of a doped supercell in our DFT code, 2 runs (54 atoms): 50 to 97 s each on 16 vCPUs (Intel Xeon)."]}